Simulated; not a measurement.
{"formula": "TiTcIrSn", "space_group": "F-43m", "property": "refractive index and optical absorption", "method": {"name": "r²SCAN by independent particles, moved to HSE06's gap, without excitons, local fields, phonons or spin–orbit coupling", "program": "dft", "known_error": "In our tests on 54 crystals with direct gaps over 1.2 eV, it missed the refractive index measured below the gap by 3% on average, while Abbe numbers were about a quarter too high, and absorption near the edge was often only half the measured."}, "notes": ["The onsets share the error of HSE06's gap. In our tests on nine compounds of Pd, Pt or Ir without moments, none an oxide, fluoride or chloride, HSE06 missed the measured gap by 0.3 eV on average, either way.", "The remaining notes are on the crystal's structure and ground state.", "In an intermetallic compound, boride, carbide or silicide of a transition metal, the gap in r²SCAN can be too wide as well as too narrow."], "caution": "Some of these results are doubtful; see the notes after them.", "values": {"refractive_index_at_long_wavelengths": 4.83, "electronic_permittivity": 23.3, "refractive_index_at_589_nm": 5.81, "abbe_number": null, "onset_of_direct_absorption_at_1_per_μm_eV": 0.96, "onset_above_band_gap_eV": 0.17, "onset_of_direct_absorption_at_10_per_μm_eV": 1.81, "direct_absorption_at_589_nm_per_μm": 21, "efficiency_of_an_ideal_solar_cell_0.5_μm_thick_by_direct_absorption_percent": 23.3}, "structure": {"cell": {"a": 6.303}, "sites": [["Ti", "4a", 0, 0, 0], ["Tc", "4c", 0.25, 0.25, 0.25], ["Ir", "4d", 0.75, 0.75, 0.75], ["Sn", "4b", 0.5, 0.5, 0.5]], "relaxed_in": "r²SCAN", "starting_structure": "a calculated one from the Alexandria database"}, "ground_state": {"method": "r²SCAN", "program": "dft", "energy_above_hull_meV_per_atom": 0, "magnetic_order": "none"}, "notes_on_the_results": {"notes": ["Every transition is moved up by 0.52 eV, which makes the least direct gap 0.95 eV, as in HSE06. The band gap in HSE06 is 0.79 eV, and without phonons nothing is absorbed between the two.", "The transition across r²SCAN's least direct gap, at Γ, is allowed: its Kane energy 2|p|²/m is 1.84 eV, as a mean over polarisations. Several states lie at each end, and the Kane energy is summed over those at one end.", "Up to 8 eV, the mean ε₂, smoothed by 0.1 eV, has peaks of 43 at 3.1 eV and 7.8 at 7.7 eV.", "Light of 589 nm lies above the direct gap, so the index there is the real part of a complex one, which we haven't tested and which can change fast with the wavelength. The index rises by 1.1104 from 656 to 486 nm, for an Abbe number of 4.3, which doesn't count, since the crystal absorbs at or near those wavelengths.", "Sunlight (AM1.5G) offers 55.2 mA/cm² above the band gap of 0.79 eV, of which a film 500 nm thick on a mirror, with no reflection at its front, absorbs 50.2 by direct transitions. With only the radiative loss of a perfect absorber with that gap, a film's efficiency would be 23.3%. That is as uncertain as the absorption near the edge.", "The shift exceeds the gap that it corrects, so the strength of the absorption near the edge is uncertain."]}, "run_times": {"this_property": ["HSE06 single point with band energies, 2 runs (4 atoms, 6×6×6 k-mesh): 15 s (bands at 1 k-point) and 19 s (bands at 2 k-points) on 16 vCPUs (Intel Xeon).", "r²SCAN single point with independent-particle optics (4 atoms, 8×8×8 k-mesh, 58 bands, k·p interpolation between the k-points): 28 s on 4 vCPUs (Intel Xeon).", "r²SCAN single point with independent-particle optics (4 atoms, 8×8×8 k-mesh, 1 k-point for the optics, 21 empty bands): 12 s on 4 vCPUs (Intel Xeon).", "Together these used 12 vCPU-minutes."]}}